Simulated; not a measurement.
{"formula": "ZnSc2O4", "space_group": "Fd-3m", "property": "spin–orbit splittings at the band edges", "method": {"name": "r²SCAN with spin–orbit coupling", "program": "dft", "known_error": "In our tests on 11 semiconductors with no atom heavier than tellurium, r²SCAN's split-off energies were typically 5% under the measured ones (in Carrier and Wei, arXiv:cond-mat/0403409), while its gaps are usually too narrow, and its spin splittings have had only one test against measurement (Sakano et al., arXiv:1205.3005)."}, "notes": ["The bands, and so the gap, were made self-consistent with spin–orbit coupling, with no atom moved.", "The crystal has an inversion, which with time reversal keeps every level twofold, so no band's spins are split.", "The remaining notes are on the crystal's structure and ground state.", "The gap in r²SCAN is typically 20 to 30% too narrow, by our tests."], "structure": {"origin_choice": 2, "cell": {"a": 8.727}, "sites": [["Zn", "8a", 0.125, 0.125, 0.125], ["Sc", "16d", 0.5, 0.5, 0.5], ["O", "32e", 0.2587, 0.2587, 0.2587]], "relaxed_in": "r²SCAN", "starting_structure": "a calculated one from the Open Quantum Materials Database"}, "values": {"r²SCAN_gap_without_the_coupling_eV": 3.66, "r²SCAN_gap_with_the_coupling_eV": 3.66, "valence_top_at": "Γ", "conduction_bottom_at": "Γ", "valence_split_off_energy_eV": 0.017, "valence_spin_splitting_meV": 0, "valence_spin_splitting_coefficient_α_eV_Å": 0, "conduction_spin_splitting_meV": 0, "conduction_spin_splitting_coefficient_α_eV_Å": 0}, "ground_state": {"method": "r²SCAN", "program": "dft", "energy_above_hull_meV_per_atom": 41, "magnetic_order": "none"}, "notes_on_the_results": {"notes": ["Without the coupling, the valence edge at Γ is a threefold level. With it, the edge there is fourfold, counting spins, and a twofold level lies 17 meV lower, which is the split-off energy.", "Without the coupling, the conduction edge isn't a threefold level that lies clear of the other bands, so it gets no split-off energy."]}, "run_times": {"this_property": ["r²SCAN+SOC single point with band energies (14 atoms, 4×4×4 k-mesh, with a search for the band edges over many further k-points): 43 s on 16 vCPUs (Intel Xeon)."]}}